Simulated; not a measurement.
{"formula": "Nb3Al", "space_group": "Pm-3n", "property": "relaxed structure and formation energy", "method": {"name": "r²SCAN", "program": "dft", "known_error": "On alloys and other crystals with few anions or none in our tests, it missed measured formation enthalpies by 0.05 eV per atom and volumes by 1.5% on average."}, "notes": ["A learned potential took the relaxation's first steps, and DFT finished it. No distortion of lower symmetry was looked for, except any that an order of spins or orbitals brings, so the crystal may be unstable against one.", "The hull is built from a list of measured and predicted phases of these elements, in the same method. Most of those were relaxed by a learned potential and then loosely by DFT, which in a few left the potential's cell as it was.", "In our tests the cohesive energies of 22 transition metals missed by 0.4 eV per atom on average, and a compound carries its elements' errors in proportion.", "The states at the Fermi level are averaged over about 0.1 eV.", "The formation energy is relative to bcc Nb and fcc Al.", "Our list of phases has no other structure of this formula, so none was compared."], "values": {"formation_energy_eV_per_atom": -0.224, "energy_above_hull_meV_per_atom": 37, "cohesive_energy_eV_per_atom": 5.95, "band_gap_eV": 0.0, "states_at_fermi_level_per_eV_per_atom": 1.65, "unenhanced_sommerfeld_coefficient_mJ_per_K2_per_mol_of_atoms": 3.88, "density_g_per_cm3": 7.29, "volume_Å3_per_atom": 17.42, "magnetic_order": "none", "dimensions_of_bonding": 3, "is_polar": false, "nearest_neighbours_Å": {"Nb–Nb": 2.59, "Nb–Al": 2.9}, "neighbours": {"Nb": "10 Nb (2 at 2.59 and 8 at 3.17 Å) and 4 Al at 2.90 Å", "Al": "12 Nb at 2.90 Å [icosahedron]"}, "lowest_mixture_of_other_formulas": [{"formula": "Nb2Al", "space_group": "P4_2/mnm", "share_of_atoms": 0.75, "formation_energy_eV_per_atom": -0.349, "structure_is_from": "the Materials Project"}, {"formula": "Nb", "share_of_atoms": 0.25}], "energy_above_that_mixture_meV_per_atom": 37}, "measured": ["The measured bulk modulus is 177 GPa (quoted by Sreenivasa Reddy et al., arXiv:1606.00460, 2016).", "The measured Debye temperature is 283 K, from the heat capacity (quoted by Stewart, arXiv:1505.06393, 2015).", "The measured superconducting critical temperature is 18.8 K (quoted by Koutná et al., Materials, 2019).", "The measured Sommerfeld coefficient is 36 mJ/K² per mole of formula units, by heat capacity (quoted by Stewart, arXiv:1505.06393, 2015).", "Measured: Sommerfeld coefficient 7.952 mJ/(K²·mol of atoms) (solid-state reacted high-purity powder, not annealed).", "Measured: band gap 0 eV (a metal, no gap).", "Measured: density 7.3 g/cm³ (A15).", "Measured: density 7.272 g/cm³ (X-ray).", "Measured: formation enthalpy -77 kJ/mol (powder, 298 K, Knudsen effusion vapour pressure).", "Measured: formation enthalpy -77 kJ/mol, or -0.2 eV/atom (powder, 298 K, Knudsen effusion vapour pressure)."], "structure": {"cell": {"a": 5.184}, "sites": [["Nb", "6c", 0.25, 0, 0.5], ["Al", "2a", 0, 0, 0]], "relaxed_in": "r²SCAN", "before_relaxation": {"source": "a calculated one from the Materials Project", "space_group": "Pm-3n", "cell": {"a": 5.207}, "sites": [["Nb", "6c", 0.25, 0, 0.5], ["Al", "2a", 0, 0, 0]]}}, "notes_on_the_results": {"notes": ["The relaxed crystal is itself among the listed phases, one from the Materials Project, and the Materials Project or the COD lists a sample in its space group.", "No lower state came from starting with parallel or opposed spins."]}, "run_times": {"relaxation_and_ground_state": ["r²SCAN single point, 9 runs: from 2 s (8 atoms, 256 k-points, light settings) to 45 s (16 atoms, 128 k-points, spin-polarised, light settings) on 4 vCPUs (AMD EPYC), summing to 2.2 min.", "r²SCAN single point, 2 runs (16 atoms, 128 k-points, spin-polarised, light settings): 14 to 19 s each on 16 vCPUs (AMD EPYC).", "r²SCAN relaxation, 2 runs (8 atoms, 7×7×7 k-mesh, spin-polarised, 4 steps): 19 to 42 s each on 16 vCPUs (AMD EPYC).", "r²SCAN single point with band energies, 2 runs (8 atoms, 500 k-points, bands at 78 k-points): 6 s each on 4 vCPUs (AMD EPYC).", "Together these used 35 vCPU-minutes."]}}